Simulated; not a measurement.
{"formula": "GdCrO3", "space_group": "Pnma", "property": "electric field gradients and quadrupole couplings", "method": {"name": "r²SCAN+U (U = 1 eV on Cr)", "program": "dft", "known_error": "In our tests on 74 crystals, none a known magnet or with a U, 83 quadrupole couplings lay typically 10% from the measured ones, but small ones can be far off, and in four salts with nearly degenerate d orbitals Fe's Mössbauer splittings were mostly 1.6 to 3 times too large."}, "notes": ["The gradients are for atoms at rest. Vzz is the tensor's principal value of largest size. A coupling is the size of eQVzz/h, for the isotope's tabulated quadrupole moment Q (Stone, IAEA, INDC(NDS)-0833, 2021). A site's number counts its element's sites in the structure's order.", "Spin–orbit coupling is left out, which can move the gradients at and beside Gd. In our tests it moved some heavy elements' by next to nothing, and Bi's in Bi₂Se₃ by over half.", "The gradient at Gd is less sure than the known error says: in our tests on three metals, Gd's was 0.4 to 1.6 times the measured one.", "The gradients are those of the magnetic state, whose order, uneven filling of the orbitals or slight distortion can give a site a gradient or an asymmetry that the structure's symmetry forbids. Where it makes a site's atoms differ, the largest is given. An NQR line leaves out the hyperfine field of that order, which would split it.", "The remaining notes are on the crystal's structure and ground state.", "In our tests on oxides, the gap in r²SCAN with a U missed measured ones by 0.5 eV on average, and was about as often too wide as too narrow.", "r²SCAN+U can choose the wrong magnetic order, or give one to a crystal that really has none."], "caution": "Some of these results are doubtful; see the notes after them.", "structure": {"cell": {"a": 5.536, "b": 7.611, "c": 5.311}, "sites": [["Gd", "4c", 0.0607, 0.25, 0.4848], ["Cr", "4a", 0, 0, 0], ["O", "4c", 0.4705, 0.25, 0.597], ["O", "8d", 0.2019, 0.5503, 0.6986]], "relaxed_in": "r²SCAN+U (U = 1 eV on Cr)", "starting_structure": "a measured one from the Crystallography Open Database"}, "values": {"sites": {"Gd": {"Vzz_1e21_V_per_m2": -13.7, "asymmetry": 0.01, "isotope": "155Gd", "quadrupole_coupling_size_MHz": 422, "highest_NQR_line_MHz": 211}, "Cr": {"Vzz_1e21_V_per_m2": 0.66, "asymmetry": 0.91, "isotope": "53Cr", "quadrupole_coupling_size_MHz": 2.38, "highest_NQR_line_MHz": 1.35}, "O1": {"Vzz_1e21_V_per_m2": 4.74, "asymmetry": 0.16, "Vzz_axis": "along b", "isotope": "17O", "quadrupole_coupling_size_MHz": 2.93, "highest_NQR_line_MHz": 0.875}, "O2": {"Vzz_1e21_V_per_m2": 4.75, "asymmetry": 0.44, "isotope": "17O", "quadrupole_coupling_size_MHz": 2.94, "highest_NQR_line_MHz": 0.851}}}, "ground_state": {"method": "r²SCAN+U", "program": "dft", "energy_above_hull_meV_per_atom": 0, "magnetic_order": "antiferromagnetic", "kind_of_order_is_decided_in_this_method": false}, "notes_on_the_results": {"notes": ["By Löwdin's projections, O1's p orbital along the axis of Vzz holds 1.61 electrons, and the two across it 1.70 each on average; O2's p orbital along the axis of Vzz holds 1.61 electrons, and the two across it 1.71 each on average. These counts move charge from anions to cations, so they compare only between sites with like neighbours, and to about 0.03 electron. In our tests an imbalance of under 0.2 electron followed the gradient poorly.", "Where the asymmetry is near 1, Vzz's sign and axis say little.", "The remaining notes are on the crystal's structure and ground state.", "The magnetic order is undecided, since the lowest states are too close to rank with confidence."]}, "run_times": {"this_property": ["r²SCAN+U single point with electric field gradients (20 atoms, 200 k-points, spin-polarised): 86 s on 16 vCPUs (AMD EPYC).", "r²SCAN+U single point (20 atoms, 200 k-points, spin-polarised): 1.7 min on 16 vCPUs (AMD EPYC).", "Together these used 50 vCPU-minutes."]}}